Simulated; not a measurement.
{"formula": "Ag2HgGeS4", "space_group": "I-42m", "property": "Seebeck coefficient against doping and temperature", "of": {"carriers": "electrons"}, "method": {"name": "Boltzmann equation at a constant relaxation time, on r²SCAN's bands with spin–orbit coupling", "program": "The DFT code and BoltzTraP2 26.3.1", "known_error": "In our tests on 18 doped crystals with gaps under 1 eV in r²SCAN, it missed 76 measured coefficients by 24 μV/K in the median, and nine in ten by under 100."}, "notes": ["BoltzTraP2 interpolated the bands from 166 k-points that symmetry leaves distinct, and misses further points near the edges by about 2 meV.", "The undoped values hang on the gap, and the coefficient above all on the assumption that electrons and holes have the same relaxation time. At 300 K they hold only for a perfect crystal, since a real one's defects can outnumber so few carriers. At 300 K the coefficient can be tens of μV/K off, since the sums count no state over 18 kT from the Fermi level.", "Each mass is that of one parabolic band with as many electrons and the same conductivity or Seebeck coefficient. Those are of the electrons alone, and count the undoped crystal's own among them.", "The values without an axis are for grains of all orientations side by side.", "While one sign of carrier conducts, the coefficient depends on how the relaxation time changes with energy, and not on its length. The second set of values has scattering in proportion to the density of states, which in doped crystals missed measurements by more, nearly always falling short, and sometimes had the wrong sign.", "Doping only moves the Fermi level in the static crystal's bands, which is crude at 10²¹ per cm³. Phonon drag and polarons are left out, and whether the crystal can be so doped or so heated isn't calculated.", "The remaining notes are on the crystal's structure and ground state.", "r²SCAN puts Cu's and Ag's filled d levels too high, so such a compound's gap is typically 0.6 to 1.1 eV too narrow, and can close."], "caution": "Some of these results are doubtful; see the notes after them.", "structure": {"cell": {"a": 5.627, "c": 11.701}, "sites": [["Ag", "4d", 0, 0.5, 0.25], ["Hg", "2a", 0, 0, 0], ["Ge", "2b", 0, 0, 0.5], ["S", "8i", 0.2232, 0.2232, 0.3837]], "relaxed_in": "r²SCAN", "starting_structure": "a calculated one from the Alexandria database"}, "values": {"net_doping_per_cm3": [1e+18, 1e+19, 1e+20, 1e+21], "seebeck_coefficient_microvolt_per_K": {"300 K": [-228, -82, -26, null], "600 K": [-317, -150, -53, null], "900 K": [-236, -196, -82, null]}, "seebeck_coefficient_with_scattering_by_density_of_states_microvolt_per_K": {"300 K": [-172, -40, -3, null], "600 K": [-255, -88, -8, null], "900 K": [-233, -128, -16, null]}, "seebeck_coefficient_by_axis_microvolt_per_K": {"a": {"300 K": [-227, -82, -26, null], "600 K": [-317, -149, -53, null], "900 K": [-235, -196, -82, null]}, "c": {"300 K": [-229, -83, -26, null], "600 K": [-319, -151, -52, null], "900 K": [-239, -197, -80, null]}}, "conductivity_over_relaxation_time_1e18_per_ohm_m_s": {"300 K": [0.21, 1.8, 11, null], "600 K": [0.19, 1.6, 10, null], "900 K": [0.43, 1.5, 10, null]}, "conductivity_over_relaxation_time_by_axis_1e18_per_ohm_m_s": {"a": {"300 K": [0.23, 1.9, 12, null], "600 K": [0.2, 1.8, 11, null], "900 K": [0.47, 1.7, 11, null]}, "c": {"300 K": [0.17, 1.4, 8.7, null], "600 K": [0.15, 1.3, 8.5, null], "900 K": [0.35, 1.2, 8.2, null]}}, "undoped_seebeck_coefficient_microvolt_per_K": {"300 K": -682, "600 K": -327, "900 K": -216}, "undoped_seebeck_coefficient_with_scattering_by_density_of_states_microvolt_per_K": {"300 K": -867, "600 K": -406, "900 K": -252}, "undoped_seebeck_coefficient_by_axis_microvolt_per_K": {"a": {"300 K": -703, "600 K": -326, "900 K": -214}, "c": {"300 K": -626, "600 K": -330, "900 K": -220}}, "undoped_conductivity_over_relaxation_time_1e18_per_ohm_m_s": {"300 K": 5.9e-05, "600 K": 0.034, "900 K": 0.36}, "undoped_conductivity_over_relaxation_time_by_axis_1e18_per_ohm_m_s": {"a": {"300 K": 6.4e-05, "600 K": 0.038, "900 K": 0.39}, "c": {"300 K": 4.8e-05, "600 K": 0.027, "900 K": 0.29}}, "undoped_carriers_of_each_sign_per_cm3": {"300 K": 240000000000000.0, "600 K": 1.7e+17, "900 K": 2e+18}, "fermi_level_above_the_conduction_band_bottom_eV": {"300 K": [0.01, 0.12, 0.42, null], "600 K": [-0.06, 0.09, 0.41, null], "900 K": [-0.07, 0.06, 0.39, null]}, "conductivity_mass_in_electron_masses": {"300 K": [0.14, 0.16, 0.26, null], "600 K": [0.16, 0.17, 0.27, null], "900 K": [0.18, 0.19, 0.28, null]}, "seebeck_mass_in_electron_masses": {"300 K": [0.12, 0.13, 0.19, null], "600 K": [0.13, 0.14, 0.19, null], "900 K": [0.15, 0.15, 0.2, null]}, "highest_power_factor_over_relaxation_time_1e10_W_per_m_K2_s": {"300 K": 1.3, "600 K": 3.7, "900 K": 7.1}, "doping_at_that_power_factor_per_cm3": {"300 K": 4e+18, "600 K": 1e+19, "900 K": 2e+20}, "seebeck_coefficient_at_that_power_factor_microvolt_per_K": {"300 K": -137, "600 K": -131, "900 K": -70}, "with_a_coefficient_of_at_least_100_microvolt_per_K": {"highest_power_factor_over_relaxation_time_1e10_W_per_m_K2_s": {"900 K": 6.8}, "doping_at_that_power_factor_per_cm3": {"900 K": 4e+19}, "seebeck_coefficient_at_that_power_factor_microvolt_per_K": {"900 K": -118}}, "gap_of_these_bands_eV": 0.52}, "ground_state": {"method": "r²SCAN", "program": "dft", "energy_above_hull_meV_per_atom": 11, "magnetic_order": "none"}, "notes_on_the_results": {"notes": ["The undoped crystal's own electrons and holes change the coefficient by 10 μV/K or more up to 10¹⁸ per cm³ at 900 K, and the second set's often at heavier doping and lower temperature too. Those values hang on the gap, and on giving electrons and holes the same relaxation time. r²SCAN usually makes a gap too narrow. HSE06 gives these bands a gap of 1.22 eV.", "The bands have a gap of 0.52 eV, against a gap of 0.55 eV without spin–orbit coupling.", "Within 0.3 eV of their bottom, the conduction bands have minima at Γ (one valley).", "A null Seebeck coefficient at one doping is where the Fermi level would lie over 0.5 eV beyond the gap, which wasn't calculated.", "The highest power factor is sought among the dopings of 10¹⁷ to 10²¹ per cm³ that give the coefficient the carriers' own sign, and leave the Fermi level within 0.5 eV of the gap. At 900 K it is still rising at one of those limits. At 900 K its coefficient is under 100 μV/K in size, so the carriers' own conduction of heat would leave a poor thermoelectric.", "The remaining notes are on the crystal's structure and ground state.", "The crystal lies 11 meV per atom above another structure of this formula, one from the Materials Project in space group Pc."]}, "run_times": {"this_property": ["r²SCAN+SOC single point with band energies, 4 runs (8 atoms, 5×5×5 k-mesh): from 9 s (bands at 12 k-points) to 22 s (bands at 101 k-points) on 16 vCPUs (AMD EPYC), summing to 55 s.", "BoltzTraP2, band interpolation and Boltzmann transport (8 atoms, 10 bands, 166 irreducible k-points): 7 s on 4 vCPUs (AMD EPYC).", "BoltzTraP2, band interpolation and search for valleys (8 atoms, 10 bands, 166 irreducible k-points): 7 s on 4 vCPUs (AMD EPYC).", "Together these used 16 vCPU-minutes."]}}